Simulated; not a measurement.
{"property": "binding energies and charge levels of a defect pair", "host": "silicon", "formula": "Si", "space_group": "Fd-3m", "defect": "Al on a site of Si next to As on a site of Si", "symbol": "Al_Si–As_Si", "method": "The defects' values and the gaps are calculated by DFT, and not measured. The main ones are the hybrid HSE06's, with r²SCAN's beside them where those were obtained. The program is the DFT code, a plane-wave PAW code, at 420 eV, with one mean-value k-point in each supercell. In every functional the cell is held at r²SCAN's lattice, and the host's sites and the distances between them are r²SCAN's. At each charge r²SCAN relaxed many starts in the small cell (sites, bonds made or broken, spins and random moves), and the best of those in the main cell. HSE06 then relaxed the best few at the charges that might be stable, with further starts where a carrier might settle on one atom. In the main cell the lowest states' energies add r²SCAN's change from that k-point to a 2×2×2 mesh. Charged cells have Kumagai and Oba's correction (Phys. Rev. B 89, 195205), by our own code, with the static permittivity. Band edges are the perfect crystal's in the same functional, a hybrid's from a coarse mesh plus r²SCAN's change to a fine one, and they aren't shifted to the measured gap. As a check of the size, r²SCAN's lowest structures were relaxed again in the large cell. There is no spin–orbit coupling, dispersion term or vibrational energy. Each run's spin is collinear and fixed. Open shells with no net spin were tried only on dangling bonds in a covalent crystal, or where some moments had turned over by themselves. Holes on separate anions were mostly tried only with parallel spins, so their net spin is undecided.", "known_error": "Against 60 measured levels of pairs, most of them in Si and none a deep one in an oxide, this method's HSE06 missed by 0.09 eV on average and by at most 0.42, so close levels or spins may be in the wrong order, and 14 of the 60 came out metastable or at or beyond a band's edge. Against 18 measured binding energies HSE06 missed by 0.21 eV on average and by at most 0.74, nearly always binding too strongly. Other functionals' values weren't checked against measurements. Levels in wide-gap oxides and nitrides are probably less sure, since they move with the share of exact exchange. The large cell moved about 95% of r²SCAN's levels and bindings by 0.09 eV or less, though it tends to move a layered host's further. Searching 61 defects again, with three times the random moves, found a lower state in HSE06 for 5 of them, by 0.2 to 0.5 eV, and at 7 of 183 stable charges.", "definitions": "The two parts are nearest neighbours of their kinds of site, and an interstitial lies beside its partner or on an atom beside it. A binding energy is the separate parts' energy less the pair's, so it's positive where they attract. At a fixed charge the parts share it in the cheapest way that their counted states allow, which may leave a hole (h⁺) or an electron (e⁻) to the crystal. At a given Fermi level each has its own stable charge, and electrons come and go at that level. A neutral defect is the lowest of its neutral state and its charged ones with their carriers given to the crystal, at the band's edge or self-trapped. Each charge has the lowest sites, shape and spin that were found for it, so a level may join states on unlike sites. Levels are thermodynamic. Stable charges, structures and unlabelled values are HSE06's. A level at or just beyond an edge is of a localised state, and may lie inside the real gap, above all where HSE06's is too narrow. Another functional's values are for the same charges, from its own valence band, and may lie outside its own gap. They're left out where no such state was obtained in it, or its lowest isn't counted. A state isn't counted if a carrier has over 30% of its weight spread on the far half of the atoms, so shallow, hydrogen-like levels are missing, and such a donor or acceptor shows as charged across the gap. Nor is one in which the host breaks down at an extreme charge, by joining its anions with more holes than the parts bring or by further atoms leaving their sites, though most that have a milder charge's shape do count, as do most pairs with v_O at +2. Such states weren't searched in full. A state's energy is its cell's less the perfect cell's, with its electrons exchanged at the valence band's top and no reservoir for its atoms. Its nearest atoms are in Å from its middle. An atom's moment is the spin in its share of the cell, which can be a neighbour's dangling bond's. A small v is a vacancy.", "notes_with_values_in_HSE06_unless_they_name_another_method": [], "band_gap_eV": {"HSE06": 1.14, "r2SCAN": 0.77}, "binding_energies": {"at_fixed_charge": [{"reaction": "Al_Si(-1) + As_Si(+1) → Al_Si–As_Si(0)", "binding_eV": {"HSE06": 0.82, "r2SCAN": 0.82, "r2SCAN_in_the_large_cell": 0.82}}], "by_fermi_level_in_HSE06": [{"fermi_level": "the valence band's top", "reaction": "Al_Si(-1) + As_Si(+1) → Al_Si–As_Si(0)", "binding_eV": {"HSE06": 0.82}}, {"fermi_level": "mid-gap", "reaction": "Al_Si(-1) + As_Si(+1) → Al_Si–As_Si(0)", "binding_eV": {"HSE06": 0.82}}, {"fermi_level": "the conduction band's bottom", "reaction": "Al_Si(-1) + As_Si(+1) → Al_Si–As_Si(0)", "binding_eV": {"HSE06": 0.82}}], "between_neutral_defects_in_HSE06": {"binding_eV": {"HSE06": 1.97}, "with_their_carriers_in_the_crystal": ["Al_Si(-1)", "As_Si(+1)"]}, "further_apart_in_r2SCAN": {"charge": 0, "about": "Some pairings beyond nearest neighbours, on the nearest pair's kinds of site, each relaxed once at its spin, with no search. A negative energy means that it's bound more strongly.", "pairings": [{"sites_apart_Å": 3.85, "energy_above_the_nearest_pair_eV": {"r2SCAN": 0.51}}, {"sites_apart_Å": 4.52, "energy_above_the_nearest_pair_eV": {"r2SCAN": 0.56}}, {"sites_apart_Å": 5.45, "energy_above_the_nearest_pair_eV": {"r2SCAN": 0.59}}]}}, "stable_charges_in_HSE06": [0], "charge_transition_levels": [], "parts_alone": {"Al_Si": {"stable_charges_in_HSE06": [-1], "charge_transition_levels": []}, "As_Si": {"stable_charges_in_HSE06": [1], "charge_transition_levels": []}}, "states": [{"method": "HSE06, with r²SCAN's change to the finer mesh in its energy", "charge": 0, "stable_for_fermi_levels_eV": [0.0, 1.14], "net_spin_μB": 0, "structure": "One Al lies on a 4-fold site of Si, with 3 Si at 2.41 Å and 1 As at 2.48 Å. One As lies on a 4-fold site of Si, with 3 Si at 2.40 Å and 1 Al at 2.48 Å. Those two atoms are 2.48 Å apart.", "energy_eV": {"HSE06": -4122.451}, "of_which_Kumagai_Oba_correction_eV": 0, "nearest_atoms": ["Al -0.72 0.72 0.72", "As 0.72 -0.72 -0.72", "Si 2.09 -2.09 0.69", "Si -0.69 -2.09 -2.09", "Si 2.09 0.69 -2.09", "Si -2.08 2.08 -0.74", "Si 0.74 2.07 2.08", "Si -2.08 -0.74 2.08"]}], "search": {"charges_tried": [-2, -1, 0, 1, 2], "r2SCAN_relaxations_in_the_small_cell": 231, "r2SCAN_relaxations_in_the_main_cell": 5, "HSE06_relaxations": 1}, "host_crystal": {"lattice": "relaxed in r²SCAN", "primitive_cell_Å": ["0.0000 2.7221 -2.7221", "-2.7221 -2.7221 0.0000", "0.0000 2.7221 2.7221"], "atoms_Å": ["Si -2.0415 0.6805 -2.0416", "Si -0.6805 2.0416 2.0416"], "static_permittivity_in_r2SCAN_xx_yy_zz": [11.7, 11.7, 11.7], "supercells": {"small": {"atoms": 64, "nearest_image_Å": 10.9}, "main": {"atoms": 216, "nearest_image_Å": 16.3, "matrix": [[-3, -6, -3], [-3, 0, 3], [-3, 0, -3]], "k_point": [0.23, -0.23, -0.25]}, "large": {"atoms": 512, "nearest_image_Å": 21.8}}}, "run_times": ["search of many r²SCAN relaxations, four at a time, in the small cell, 9 runs (64 atoms): 233 to 1,034 s each on 16 vCPUs (AMD EPYC).", "r²SCAN relaxation, in the main cell, 9 runs: 70 to 205 s each on 8 vCPUs (AMD EPYC, Intel Xeon).", "HSE06 band edges, in the primitive cell (2 atoms): 7 s on 32 vCPUs (AMD EPYC).", "r²SCAN band edges, in the primitive cell, 2 runs (2 atoms): 6 to 14 s each on 32 vCPUs (AMD EPYC).", "HSE06 relaxation, in the main cell, 2 runs: 7 to 9 s each on one H100.", "r²SCAN single point, in the main cell on 2×2×2 k-points, 6 runs: 87 to 138 s each on 16 vCPUs (AMD EPYC).", "r²SCAN single point, in the main cell: 77 s on 8 vCPUs (AMD EPYC).", "r²SCAN relaxation, in the large cell: 113 s on 32 vCPUs (AMD EPYC).", "r²SCAN relaxation, in the large cell: 9 s on one H100."]}